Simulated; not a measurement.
{"formula": "Mg4Ga3", "space_group": "P-3", "property": "relaxed structure and formation energy", "method": {"name": "r²SCAN", "program": "dft", "known_error": "On alloys and other crystals with few anions or none in our tests, it missed measured formation enthalpies by 0.05 eV per atom and volumes by 1.5% on average. Its competing phases and elements may have used any of our builds. Put on one zero, their energies agreed within 0.13 meV per atom in nine of ten, but about one magnetic run in fifty ended in another state."}, "notes": ["The hull is built from a list of measured and predicted phases of these elements, in the same method. Most of those were relaxed by a learned potential and then loosely by DFT, which in a few left the potential's cell as it was.", "The states at the Fermi level are averaged over about 0.1 eV.", "A label such as Mg1 counts that element's sites, in the structure's order.", "The formation energy is relative to hcp Mg and α-Ga.", "Our list of phases has no other structure of this formula, so none was compared."], "values": {"formation_energy_eV_per_atom": -0.126, "energy_above_hull_meV_per_atom": 39, "cohesive_energy_eV_per_atom": 2.32, "band_gap_eV": 0.0, "states_at_fermi_level_per_eV_per_atom": 0.28, "unenhanced_sommerfeld_coefficient_mJ_per_K2_per_mol_of_atoms": 0.66, "density_g_per_cm3": 3.73, "volume_Å3_per_atom": 19.51, "magnetic_order": "none", "dimensions_of_bonding": 3, "is_polar": false, "nearest_neighbours_Å": {"Ga–Ga": 2.56, "Mg–Ga": 2.78}, "neighbours": {"Mg1": "4 Ga (1 at 2.78, 1 at 2.79 and 2 at 2.81 Å) and 8 Mg at 3.16 to 3.46 Å", "Mg2": "7 Ga at 2.84 to 3.01 Å and 6 Mg at 3.22 to 3.46 Å", "Ga1": "6 Mg at 2.78 Å", "Ga2": "3 Ga at 2.56 Å and 6 Mg (3 at 2.85 and 3 at 2.87 Å)", "Ga3": "1 Ga at 2.56 Å and 8 Mg at 2.79 to 3.01 Å"}, "lowest_mixture_of_other_formulas": [{"formula": "MgGa", "space_group": "Cmcm", "share_of_atoms": 0.571, "formation_energy_eV_per_atom": -0.173, "structure_is_by_analogy": true}, {"formula": "Mg2Ga", "space_group": "P-62c", "share_of_atoms": 0.429, "formation_energy_eV_per_atom": -0.154, "structure_is_from": "the Materials Project"}], "energy_above_that_mixture_meV_per_atom": 39}, "structure": {"cell": {"a": 11.686, "c": 3.464}, "sites": [["Mg", "6g", 0.0148, 0.2333, 0.2508], ["Mg", "6g", 0.119, 0.4996, 0.7542], ["Ga", "1a", 0, 0, 0], ["Ga", "2d", "1/3", "2/3", 0.2583], ["Ga", "6g", 0.1436, 0.7163, 0.2541]], "relaxed_in": "r²SCAN", "before_relaxation": {"source": "a calculated one from the Alexandria database", "space_group": "P-3", "cell": {"a": 12.153, "c": 3.254}, "sites": [["Mg", "6g", 0.0225, 0.2333, 0.2532], ["Mg", "6g", 0.1156, 0.4956, 0.7546], ["Ga", "1a", 0, 0, 0], ["Ga", "2d", "1/3", "2/3", 0.2624], ["Ga", "6g", 0.1424, 0.7159, 0.2556]]}}, "notes_on_the_results": {"notes": ["DFT reaches this structure both by itself and after a learned potential has taken the relaxation's first steps. No distortion of lower symmetry was looked for, except any that an order of spins or orbitals brings, so the crystal may be unstable against one.", "The relaxed crystal is itself among the listed phases, one from Alexandria.", "No moments survive from a start with parallel spins."]}, "run_times": {"relaxation_and_ground_state": ["The learned potential PET-MAD, first guess at the structure, which DFT may not use (21 atoms): 11 s on 4 vCPUs (AMD EPYC).", "r²SCAN single point, 3 runs (21 atoms): from 27 s (72 k-points, light settings) to 58 s (24 k-points, spin-polarised) on 4 vCPUs (Intel Xeon), summing to 2.2 min.", "r²SCAN single point, 5 runs (21 atoms): from 9 s (90 k-points, light settings) to 27 s (288 k-points) on 16 vCPUs (Intel Xeon), summing to 86 s.", "r²SCAN relaxation, 5 runs (21 atoms): from 12 s (45 k-points, 6 steps) to 38 s (96 k-points, 10 steps) on 16 vCPUs (Intel Xeon), summing to 2.4 min.", "r²SCAN single point with band energies (21 atoms, 144 k-points, bands at 114 k-points): 33 s on 16 vCPUs (Intel Xeon).", "Together these used 80 vCPU-minutes."]}}